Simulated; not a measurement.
{"material": "amorphous Hf₀.₇Ta₀.₃O₂.₁₅ on 4H-SiC", "family": "amorphous insulators on GaN and silicon carbide", "design": {"channel": "4H-SiC", "host": "Hf", "guest": "Ta", "share": 0.3, "nitrogen": 0}, "what": "one cell of amorphous Hf₀.₇Ta₀.₃O₂.₁₅", "formula": "Hf23Ta10O71", "method": "Quenched from the melt with the learned potential PET-MAD, which also gave the vibrations, and relaxed with its cell in r²SCAN (our DFT code). The gap with vibrations is from one snapshot, so its difference from the gap at rest is noisy. A gap is at Γ. It passes over one filled level for every 20 anions, and up to as many empty ones that are spread over fewer than ten atoms. The optical permittivity is from r²SCAN in VASP.", "check_against_measurements": {"summary": "Barriers for holes were compared with 18 photoemission values from three groups, mostly of simple oxides on GaN. A change of insulator within one group's values was 0.63 eV off, against 1.03 eV for predicting no change, but among the metal oxides alone it was hardly better than predicting no change. Barriers for electrons failed the same check (1.6 eV off, no better than no change), and oxynitrides, the interface's own dipole and the other properties are unchecked.", "properties": {"barrier for holes": {"bar": "missed, with an error in a change of 0.63 eV, where 0.5 was allowed and predicting no change gives 1.03", "least_change_taken_as_resolved": "0.65 eV"}}, "failed": {"barrier for electrons": "an error in a change of 1.63 eV, against a bar of 0.50 and 1.60 for predicting no change"}}, "known_limit": "Against 12 measured cases on GaN and SiC, ten of this method's conduction edges were within about 0.8 eV, as often high as low. MgO's was about 3 eV too low, and that of an oxide of Al and Ti 1.5 eV too high. So a change in the barrier for electrons between insulators was no better than predicting none.", "caveats": ["By our own rule, a cell is partly crystallised if its cations' strongest Bragg peak is over half a perfect crystal's. Glassy ones have 0.15 to 0.4 of it, and some lie between.", "The hybrid's gaps of these glasses can miss those of real films by about 2 eV either way. Silica's is 9.9 eV against a measured 8.9 (Afanas'ev and Stesmans, 2000), and MgO's barriers on GaN are 2.3 eV for holes and 0.1 for electrons, against a measured 1.2 and 2.8 (Supardan and colleagues, 2019)."], "quench_ps": 14.4, "partly_crystallised": false, "density_g_cm3": 8.052, "optical_permittivity_zz": 4.015, "gap_ev": {"r2scan": 4.362, "hse06": 5.469, "dielectric_dependent_pbe0": 6.229, "dielectric_dependent_pbe0_with_vibrations": 5.957}, "cations": {"Hf": {"anions_around": 6.217, "median_bond_angstrom": 2.109}, "Ta": {"anions_around": 5.6, "median_bond_angstrom": 1.969}}, "largest_force_left_ev_angstrom": 0.032, "structure_from_learned_potential": {"lattice_angstrom": [[11.323, 0.0, 0.0], [0.0, 11.323, 0.0], [0.0, 0.0, 11.323]], "sites_fractional": [["Hf", 0.2435, 0.3961, 0.0108], ["Hf", 0.0149, 0.1845, 0.6233], ["O", 0.605, 0.6917, 0.4043], ["O", 0.473, 0.633, 0.0137], ["O", 0.8414, 0.2993, 0.8849], ["O", 0.2246, 0.6431, 0.6085], ["O", 0.8428, 0.3976, 0.1069], ["Ta", 0.9287, 0.8956, 0.0993], ["O", 0.3379, 0.4646, 0.1639], ["O", 0.8789, 0.2825, 0.5714], ["Hf", 0.5236, 0.551, 0.1656], ["O", 0.5503, 0.3852, 0.0886], ["O", 0.3843, 0.6916, 0.4685], ["Ta", 0.9928, 0.9367, 0.7661], ["Hf", 0.2398, 0.8036, 0.5002], ["Hf", 0.8384, 0.1165, 0.9354], ["O", 0.9408, 0.1027, 0.777], ["O", 0.086, 0.8034, 0.074], ["O", 0.0109, 0.5384, 0.5177], ["O", 0.6949, 0.5182, 0.6131], ["O", 0.6958, 0.5772, 0.1884], ["Hf", 0.1752, 0.5461, 0.2276], ["Hf", 0.0946, 0.6863, 0.9398], ["O", 0.3138, 0.8905, 0.1006], ["Ta", 0.3234, 0.5328, 0.5212], ["O", 0.6908, 0.1429, 0.2911], ["O", 0.7368, 0.5391, 0.9561], ["Ta", 0.9715, 0.927, 0.4931], ["O", 0.8121, 0.5795, 0.4236], ["O", 0.3172, 0.2605, 0.3437], ["O", 0.5109, 0.9957, 0.027], ["O", 0.515, 0.4471, 0.3137], ["O", 0.9175, 0.2597, 0.3064], ["O", 0.0582, 0.7627, 0.5326], ["Hf", 0.0525, 0.6287, 0.6711], ["O", 0.1439, 0.7126, 0.3089], ["Hf", 0.6265, 0.5207, 0.439], ["Ta", 0.3139, 0.9082, 0.8068], ["O", 0.6537, 0.1259, 0.5406], ["O", 0.8982, 0.826, 0.3813], ["O", 0.2969, 0.8861, 0.6419], ["O", 0.2466, 0.7399, 0.8508], ["Ta", 0.8415, 0.5795, 0.1033], ["Hf", 0.778, 0.2005, 0.4257], ["O", 0.4977, 0.9761, 0.7304], ["O", 0.6926, 0.7453, 0.7652], ["O", 0.5641, 0.9002, 0.234], ["Hf", 0.1836, 0.8812, 0.2284], ["O", 0.7263, 0.3711, 0.436], ["O", 0.3248, 0.0485, 0.8956], ["O", 0.4846, 0.4718, 0.5454], ["O", 0.9421, 0.9474, 0.9379], ["O", 0.0741, 0.0061, 0.6279], ["Hf", 0.9831, 0.4095, 0.8461], ["O", 0.4424, 0.8141, 0.8817], ["Hf", 0.6209, 0.882, 0.845], ["Ta", 0.5092, 0.0707, 0.5915], ["O", 0.1281, 0.1942, 0.4834], ["O", 0.6431, 0.8097, 0.0022], ["O", 0.9595, 0.5714, 0.9775], ["Hf", 0.4882, 0.8166, 0.0785], ["O", 0.3517, 0.4398, 0.8744], ["O", 0.3292, 0.8676, 0.3513], ["Hf", 0.6882, 0.3583, 0.9755], ["O", 0.0826, 0.3449, 0.9741], ["O", 0.1375, 0.9465, 0.4171], ["O", 0.5002, 0.585, 0.7545], ["O", 0.2397, 0.4974, 0.3862], ["O", 0.958, 0.1656, 0.0718], ["Hf", 0.3794, 0.6218, 0.8717], ["Ta", 0.2443, 0.1231, 0.3946], ["Hf", 0.9622, 0.6624, 0.3869], ["O", 0.0189, 0.9588, 0.2179], ["O", 0.5287, 0.9231, 0.4878], ["O", 0.2016, 0.5795, 0.0437], ["O", 0.2367, 0.0623, 0.2301], ["O", 0.9771, 0.5701, 0.228], ["O", 0.0038, 0.755, 0.7916], ["O", 0.1473, 0.9335, 0.8273], ["O", 0.364, 0.0824, 0.4984], ["O", 0.8568, 0.7467, 0.1205], ["O", 0.4758, 0.1437, 0.1893], ["Hf", 0.635, 0.0588, 0.1531], ["Hf", 0.4276, 0.3103, 0.2172], ["Hf", 0.8532, 0.4555, 0.5539], ["Ta", 0.9704, 0.3001, 0.1608], ["O", 0.0593, 0.3174, 0.7231], ["O", 0.1147, 0.5444, 0.8123], ["O", 0.8906, 0.8864, 0.6361], ["O", 0.7947, 0.9945, 0.1009], ["O", 0.1193, 0.3811, 0.1898], ["O", 0.7288, 0.0143, 0.8467], ["Hf", 0.6833, 0.5761, 0.7798], ["Hf", 0.3531, 0.0687, 0.0716], ["O", 0.4524, 0.7056, 0.2223], ["O", 0.6903, 0.1859, 0.0246], ["Hf", 0.456, 0.3872, 0.7141], ["O", 0.6075, 0.3933, 0.8223], ["Ta", 0.4975, 0.8125, 0.3697], ["O", 0.9059, 0.077, 0.4766], ["O", 0.4695, 0.2212, 0.6681], ["O", 0.892, 0.5249, 0.7228], ["O", 0.2952, 0.4228, 0.6411], ["O", 0.3191, 0.2507, 0.0718]]}, "structure_after_r2scan": {"lattice_angstrom": [[11.507, -0.25, 0.14], [-0.25, 11.278, -0.078], [0.14, -0.078, 11.212]], "sites_fractional": [["Hf", 0.2407, 0.385, 0.0163], ["Hf", 0.0141, 0.187, 0.6194], ["O", 0.6009, 0.6906, 0.4031], ["O", 0.4731, 0.6287, 0.0119], ["O", 0.8414, 0.2992, 0.8776], ["O", 0.2184, 0.6417, 0.6026], ["O", 0.8317, 0.3982, 0.1019], ["Ta", 0.9319, 0.9034, 0.0993], ["O", 0.3451, 0.4625, 0.1606], ["O", 0.8819, 0.2834, 0.5707], ["Hf", 0.531, 0.5512, 0.1626], ["O", 0.5544, 0.3852, 0.0851], ["O", 0.3853, 0.6961, 0.4758], ["Ta", 0.0017, 0.9389, 0.7665], ["Hf", 0.2381, 0.803, 0.4991], ["Hf", 0.8433, 0.12, 0.9352], ["O", 0.9472, 0.1039, 0.776], ["O", 0.0872, 0.8063, 0.0742], ["O", 0.006, 0.5373, 0.509], ["O", 0.6954, 0.5244, 0.6212], ["O", 0.6975, 0.5832, 0.1917], ["Hf", 0.202, 0.5487, 0.2283], ["Hf", 0.0937, 0.6851, 0.9406], ["O", 0.3161, 0.8863, 0.101], ["Ta", 0.3257, 0.5339, 0.5258], ["O", 0.6945, 0.1347, 0.296], ["O", 0.7325, 0.5396, 0.9517], ["Ta", 0.9725, 0.926, 0.4924], ["O", 0.8083, 0.5789, 0.427], ["O", 0.3243, 0.2608, 0.3466], ["O", 0.5154, 0.9923, 0.023], ["O", 0.5187, 0.4475, 0.312], ["O", 0.9101, 0.2793, 0.3104], ["O", 0.0577, 0.7635, 0.5317], ["Hf", 0.0489, 0.6296, 0.6675], ["O", 0.1443, 0.7061, 0.3036], ["Hf", 0.6284, 0.5206, 0.4417], ["Ta", 0.3186, 0.9056, 0.8065], ["O", 0.65, 0.1274, 0.5496], ["O", 0.9046, 0.8211, 0.3771], ["O", 0.3008, 0.8872, 0.6395], ["O", 0.2449, 0.7433, 0.8511], ["Ta", 0.8378, 0.5817, 0.0983], ["Hf", 0.7767, 0.1983, 0.4319], ["O", 0.4945, 0.9765, 0.7365], ["O", 0.679, 0.7498, 0.7648], ["O", 0.5586, 0.8994, 0.234], ["Hf", 0.1821, 0.8808, 0.2272], ["O", 0.7179, 0.3656, 0.4471], ["O", 0.33, 0.0461, 0.8989], ["O", 0.4836, 0.4757, 0.5484], ["O", 0.9536, 0.9602, 0.9408], ["O", 0.0761, 0.0095, 0.6226], ["Hf", 0.9878, 0.4101, 0.8425], ["O", 0.439, 0.8092, 0.8842], ["Hf", 0.6163, 0.8864, 0.85], ["Ta", 0.5044, 0.0693, 0.595], ["O", 0.1301, 0.1926, 0.479], ["O", 0.6384, 0.8098, 0.0049], ["O", 0.961, 0.5646, 0.9734], ["Hf", 0.4835, 0.8125, 0.0805], ["O", 0.3447, 0.4298, 0.8771], ["O", 0.3292, 0.8618, 0.349], ["Hf", 0.6876, 0.3543, 0.9672], ["O", 0.0791, 0.3465, 0.9748], ["O", 0.1407, 0.9442, 0.4147], ["O", 0.4847, 0.5809, 0.76], ["O", 0.2502, 0.495, 0.3865], ["O", 0.9499, 0.1789, 0.0808], ["Hf", 0.3641, 0.6179, 0.8828], ["Ta", 0.2487, 0.121, 0.3968], ["Hf", 0.9609, 0.6568, 0.3814], ["O", 0.025, 0.9648, 0.2179], ["O", 0.525, 0.9234, 0.4901], ["O", 0.2153, 0.5807, 0.033], ["O", 0.2458, 0.0594, 0.2306], ["O", 0.9561, 0.5676, 0.222], ["O", 0.0083, 0.757, 0.7957], ["O", 0.1542, 0.9385, 0.8191], ["O", 0.3655, 0.0823, 0.4978], ["O", 0.8592, 0.75, 0.1037], ["O", 0.4851, 0.1464, 0.1859], ["Hf", 0.6389, 0.0561, 0.1526], ["Hf", 0.4323, 0.3089, 0.2152], ["Hf", 0.8483, 0.4549, 0.5557], ["Ta", 0.9624, 0.3192, 0.162], ["O", 0.0663, 0.3177, 0.7197], ["O", 0.1171, 0.5492, 0.8064], ["O", 0.896, 0.8832, 0.639], ["O", 0.7979, 0.9936, 0.1046], ["O", 0.1195, 0.3964, 0.1885], ["O", 0.7349, 0.0134, 0.8496], ["Hf", 0.6605, 0.5806, 0.7853], ["Hf", 0.3619, 0.0653, 0.0725], ["O", 0.447, 0.697, 0.2242], ["O", 0.6939, 0.1842, 0.0246], ["Hf", 0.446, 0.3851, 0.7176], ["O", 0.5982, 0.3907, 0.8207], ["Ta", 0.4951, 0.8083, 0.3727], ["O", 0.9024, 0.0721, 0.4758], ["O", 0.4594, 0.2182, 0.6708], ["O", 0.9033, 0.519, 0.7194], ["O", 0.2916, 0.4232, 0.6441], ["O", 0.3197, 0.2448, 0.0752]]}, "run_times": ["r²SCAN and HSE06 on the channel's crystal in our DFT code (8 atoms): 8 s on 16 vCPUs (Intel Xeon).", "melt, quench and vibrations of the glass with PET-MAD, 6 runs (104 atoms): 1,465 to 3,469 s each on 4 vCPUs (AMD EPYC, Intel Xeon).", "r²SCAN relaxation of the glass in our DFT code, 6 runs (104 atoms): 164 to 480 s each on 16 vCPUs (AMD EPYC).", "levels of the glass in our DFT code, once with HSE06 and twice with dielectric-dependent PBE0, 6 runs (104 atoms): 425 to 805 s each on 16 vCPUs (AMD EPYC, Intel Xeon).", "melt and quench of the insulator on the channel with PET-MAD, 10 runs (265 atoms): 1,236 to 1,902 s each on 16 vCPUs (AMD EPYC).", "r²SCAN relaxation of the stack in our DFT code, 10 runs (361 atoms): 181 to 518 s each on 16 vCPUs (AMD EPYC)."]}